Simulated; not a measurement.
{"material": "amorphous GeO₂", "defect": "interstitial K", "method": "These results are calculated by density functional theory, in the hybrid HSE06 unless a key names another functional. The film is modelled by 6 periodic cells, with no surface, which were chosen from 11 for a low energy and a wide gap. First the learned potential PET-MAD-S 1.6 quenched them from the melt at about 60 K/ps, with springs to keep hot anions from pairing. r²SCAN then aged each by keeping whichever of over 100 local disturbances lowered it, and r²SCAN+rVV10 relaxed it to zero stress. Plain r²SCAN then relaxed its atoms once more. Each site is a random hollow of a cell. The film only relaxes about the defect, and isn't melted or annealed with it, so an impurity that was there during growth may be bonded otherwise. The search can move the defect by a bond or more, and to another place at each charge. Our plane-wave PAW DFT code relaxed each charge at fixed volume and spin, first in r²SCAN (500 eV) from distorted starts and from the neighbouring charges' structures, and then in HSE06 (450 eV) from the best of those, at the k-point (¼, ¼, ¼), with Γ too for the band edges. Spin–orbit coupling and zero-point motion are left out. Charged cells have Kumagai and Oba's correction, and vertical levels that of Gake et al., both in our own code, with the film's dielectric constants from perturbation theory in r²SCAN, at Γ in one to three of its cells.", "known_error": "In our tests, mostly on vacancies, H and main-group guests in oxides and nitrides, a site's thermodynamic level in HSE06 moved by 0.05 eV in VASP at the same structures (root mean square), by 0.2 in a cell four times as large, and by 0.2 with 60% more starts, which moved a mean of six sites by 0.1. Most hardly moved, and a few by 1 eV or more. Those starts moved HSE06's vertical levels by 0.4 eV, and formation energies in both HSE06 and r²SCAN by 0.2, apart from two sites in Si₃N₄. Where we compared them, HSE06's gaps of such cells lay from about 1.5 eV under measured ones (SiO₂ and AlN) to about 1 over (Nb₂O₅), so whether a level near an edge is in a real film's gap isn't settled.", "check_against_measurements": "In HSE06, eleven vertical levels in amorphous oxides were 0.9 eV from measured absorption, photoemission and detrapping energies (root mean square), which misses our bar of 0.6, though an absorption also has the attraction that these leave out. The error in a change was 1.2 eV, against 2.1 for predicting none. HSE06's thermodynamic levels in two silicate glasses failed against redox potentials in melts: under 80% of pairs were in order, and changes were worse than predicting none. A melt compensates each charge and these cells don't, and the errors follow the defect's charge, by about 1 eV for each unit.", "definitions": "A level is the Fermi level at which two relaxed charges are equal in energy, whatever barrier lies between them. A vertical level keeps the atoms of its first charge, and has no attraction between electron and hole. Each method's edges are its own highest filled and lowest empty levels of the same cell with nothing added. They can be tail states, and they and the film's own traps can lie on the miscoordinated atoms that a fast quench leaves. U is the level at which a charge gains an electron less that at which it loses one. It is given only at sites where every carrier is on or beside the defect, and the spin on the K changes in both steps with no bond between anions made or broken, so its mean needn't be the difference of the mean levels. A carrier counts as spread if under about half of it lies in a sphere of 15 atoms' volume. So small a cell can't hold a shallow, hydrogen-like state. A state with no unpaired electron is spin-restricted. Each method has its own state of each charge, which is the lowest that it found, except that one with a spread carrier has to be 0.7 eV lower to count, and one with a carrier trapped elsewhere 0.5 eV. Charges that weren't tried can be lower, as the film itself can trap further carriers. A bond is any contact within 0.45 Å of the covalent radii's sum that no third atom bridges at over 80°. Formation energies have the Fermi level at the method's own valence edge, and exchange atoms with bcc K. They leave out what the glass itself gained, where undoing the defect shows a gain. If the K held all the change, its formal valence would be the charge. An atom's spin or share is that in its Voronoi cell.", "charges_tried": ["+1", "0"], "site": "2 of 6", "place_angstrom": [7.06, 11.86, 4.52], "the_host_cells_atoms_by_number_of_bonds_in_r2scan": {"Ge": {"4": 36}, "O": {"2": 72}}, "structure_before_relaxing_made_from_the_r2scan_host": {"lattice_angstrom": [[11.994, -0.055, -0.457], [-0.064, 13.009, -0.021], [-0.457, 0.013, 11.754]], "positions_angstrom": {"Ge1": [7.3, 2.34, 7.74], "Ge2": [1.09, 11.44, 0.11], "Ge3": [5.47, 3.15, 1.85], "Ge4": [3.83, 7.28, 7.82], "Ge5": [9.53, 8.63, 2.75], "Ge6": [8.11, 8.25, 7.25], "Ge7": [3.83, 7.45, 4.79], "Ge8": [6.72, 4.62, 4.1], "Ge9": [0.98, 6.2, 7.11], "Ge10": [3.81, 0.71, 3.23], "Ge11": [1.48, 1.6, 10.77], "Ge12": [1.47, 12.85, 5.11], "Ge13": [7.43, 9.04, 10.18], "Ge14": [3.12, 9.73, 11.31], "Ge15": [3.67, 4.79, 3.41], "Ge16": [11.74, 3.31, 0.39], "Ge17": [9.01, 2.86, 5.45], "Ge18": [10.55, 12.72, -0.31], "Ge19": [7.4, 6.18, 11.47], "Ge20": [8.37, 11.04, 0.94], "Ge21": [4.8, 7.33, 10.65], "Ge22": [1.98, 1.33, 7.74], "Ge23": [4.63, 1.23, 11.28], "Ge24": [10.37, 5.74, 1.64], "Ge25": [10.98, 8.35, 5.73], "Ge26": [3.99, 10.48, 8.29], "Ge27": [5.05, 0.28, 8.36], "Ge28": [9.55, 2.2, 9.81], "Ge29": [11.16, 3.31, 3.51], "Ge30": [7.72, 5.34, 8.5], "Ge31": [1.89, 3.65, 5.6], "Ge32": [5.19, 11.58, 1.57], "Ge33": [1.78, 9.92, 6.02], "Ge34": [0.87, 13.34, 2.28], "Ge35": [10.55, 4.41, 7.74], "Ge36": [6.94, 7.78, 4.35], "O37": [7.86, 2.24, 9.4], "O38": [2.5, 1.13, 2.12], "O39": [5.7, 6.48, 11.89], "O40": [-1.41, 2.97, 9.07], "O41": [10.24, 8.97, 4.3], "O42": [6.8, 4.12, 2.42], "O43": [7.4, 3.29, 4.96], "O44": [4.49, 12.12, 3.08], "O45": [7.03, 4.07, 7.52], "O46": [4.67, 12.85, 0.51], "O47": [6.0, 2.44, 0.37], "O48": [1.86, 9.96, -0.32], "O49": [9.89, 4.22, 6.12], "O50": [8.22, 7.65, 10.91], "O51": [9.85, 2.27, 4.05], "O52": [0.22, 9.52, 6.7], "O53": [3.33, 0.41, 8.34], "O54": [7.82, 8.27, 2.91], "O55": [1.02, 1.81, 9.09], "O56": [7.39, 8.74, 5.74], "O57": [11.37, 11.22, -0.68], "O58": [2.59, 8.61, 5.21], "O59": [0.21, 3.27, 5.37], "O60": [2.58, 3.56, 4.01], "O61": [3.15, 2.06, 10.89], "O62": [9.46, 5.46, 8.6], "O63": [4.46, 10.11, 1.01], "O64": [5.26, 8.08, 3.99], "O65": [5.27, 11.62, 7.91], "O66": [11.98, 2.78, 2.06], "O67": [4.09, 4.27, 1.8], "O68": [0.99, 0.32, 6.7], "O69": [3.06, 6.42, 3.59], "O70": [5.6, 0.65, 9.97], "O71": [11.61, 5.08, 0.57], "O72": [0.65, 2.89, 11.63], "O73": [2.58, 10.77, 7.31], "O74": [4.51, 8.89, 7.85], "O75": [4.41, 6.71, 6.28], "O76": [2.59, 2.71, 6.87], "O77": [0.31, 13.44, 3.92], "O78": [5.04, 4.74, 4.51], "O79": [6.9, 11.31, 1.81], "O80": [9.74, 2.93, 11.39], "O81": [2.06, 7.32, 7.94], "O82": [3.62, 10.73, 9.97], "O83": [7.93, 9.41, 8.55], "O84": [9.83, 8.08, 7.01], "O85": [5.72, 8.79, 10.31], "O86": [9.55, 10.11, 1.82], "O87": [4.5, 6.4, 9.18], "O88": [2.08, 5.3, 6.12], "O89": [3.26, 7.99, 11.12], "O90": [7.21, 6.86, 7.81], "O91": [7.19, 5.08, 10.13], "O92": [11.65, 13.74, 0.64], "O93": [10.46, 4.89, 3.18], "O94": [1.53, 11.14, 4.8], "O95": [1.25, 11.67, 1.85], "O96": [-2.0, 0.58, 10.39], "O97": [11.81, 6.82, 5.54], "O98": [8.61, 1.74, 6.73], "O99": [5.07, 1.9, 3.04], "O100": [8.75, 5.49, 1.02], "O101": [12.15, 5.08, 7.77], "O102": [1.73, 12.87, -0.7], "O103": [9.11, 12.6, 0.67], "O104": [3.1, 0.61, 4.83], "O105": [7.48, 6.12, 4.56], "O106": [7.74, 10.5, 11.05], "O107": [5.89, 1.41, 7.34], "O108": [10.54, 7.45, 1.95], "K109": [7.06, 11.86, 4.52]}}, "gap_in_hse06_ev": 5.3, "gap_in_r2scan_ev": 4.03, "levels": [{"charges": "+1/0", "above_valence_edge_in_hse06_ev": 5.32, "below_conduction_edge_in_hse06_ev": -0.01, "above_valence_edge_in_r2scan_ev": 4.23, "notes_on_hse06": ["Here it lies above the conduction edge, so charge 0 is at best metastable.", "Here a carrier lies mainly on the film's atoms beyond the defect's first neighbours at charge 0, in a trap that the film has anyway or that the defect made."]}], "states_in_hse06": [{"charge": "+1", "unpaired_electrons": 0, "lowest_of_the_charges_tried_at_fermi_levels": "throughout the gap", "formation_energy_in_r2scan_ev": -5.69, "correction_included_in_hse06_ev": 0.48, "bonds_of_the_added_K": "O at 2.85, O at 2.91, O at 3.01 Å", "unpaired_electrons_tried_in_either_method": [0], "starts": {"HSE06": 1, "r²SCAN": 7}, "largest_force_ev_per_angstrom": 0.018, "relaxed_positions_of_atoms_that_moved_over_0.15_angstrom": {"O44": [4.63, 12.19, 3.14], "O107": [5.97, 1.28, 7.3], "K109": [6.48, 11.65, 5.32]}}, {"charge": "0", "unpaired_electrons": 1, "carriers": "some trapped elsewhere in the film", "formation_energy_in_r2scan_ev": -1.45, "bonds_of_the_added_K": "O at 2.72, O at 2.73, O at 2.81, O at 2.90 Å", "atoms_with_most_spin": [{"atom": "Ge36", "spin": 0.4, "from_the_added_atom_angstrom": 3.6, "bonds": "O at 1.81, O at 1.84, O at 1.91, O at 2.00 Å"}, {"atom": "O64", "spin": 0.22, "from_the_added_atom_angstrom": 2.7, "bonds": "Ge at 1.74, Ge at 2.00, K at 2.72 Å"}, {"atom": "O105", "spin": 0.18, "from_the_added_atom_angstrom": 5.3, "bonds": "Ge at 1.73, Ge at 1.91 Å"}], "unpaired_electrons_tried_in_either_method": [1], "starts": {"HSE06": 3, "r²SCAN": 13}, "largest_force_ev_per_angstrom": 0.028, "relaxed_positions_of_atoms_that_moved_over_0.15_angstrom": {"Ge7": [3.81, 7.72, 4.81], "Ge8": [6.93, 4.62, 4.11], "Ge15": [3.87, 4.94, 3.48], "Ge36": [6.76, 7.68, 4.32], "O42": [6.95, 4.05, 2.44], "O49": [10.01, 4.1, 6.13], "O52": [0.08, 9.64, 6.74], "O58": [2.36, 8.58, 5.34], "O60": [2.73, 3.74, 4.03], "O64": [5.09, 8.76, 4.26], "O67": [4.25, 4.37, 1.86], "O69": [3.3, 6.58, 3.56], "O78": [5.24, 4.75, 4.54], "O97": [11.74, 6.88, 5.66], "O105": [7.78, 6.08, 4.51], "K109": [6.15, 11.1, 5.17]}}]}